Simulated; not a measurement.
{"formula": "Tl2MnSiSe4", "space_group": "I-42m", "property": "electric field gradients and quadrupole couplings", "method": {"name": "r²SCAN+rVV10", "program": "dft", "known_error": "In our tests on 74 crystals, none a known magnet or with a U, 83 quadrupole couplings lay typically 10% from the measured ones, but small ones can be far off, and in four salts with nearly degenerate d orbitals Fe's Mössbauer splittings were mostly 1.6 to 3 times too large."}, "notes": ["The gradients are for atoms at rest. Vzz is the tensor's principal value of largest size. A coupling is the size of eQVzz/h, for the isotope's tabulated quadrupole moment Q (Stone, IAEA, INDC(NDS)-0833, 2021).", "Spin–orbit coupling is left out, which can move the gradients at and beside Tl. In our tests it moved some heavy elements' by next to nothing, and Bi's in Bi₂Se₃ by over half.", "We haven't compared a gradient at Tl with measurement, so the known error doesn't cover it.", "The gradients are those of the magnetic state, whose order, uneven filling of the orbitals or slight distortion can give a site a gradient or an asymmetry that the structure's symmetry forbids. Where it makes a site's atoms differ, the largest is given. An NQR line leaves out the hyperfine field of that order, which would split it.", "The remaining notes are on the crystal's structure and ground state.", "Without a U, the gap in r²SCAN+rVV10 of a compound with moments on an open d shell can be several times too narrow.", "With spin–orbit coupling a gap in r²SCAN+rVV10 is usually too narrow, so it needn't be nearer the real one than the gap without.", "r²SCAN+rVV10 can choose the wrong magnetic order, or give one to a crystal that really has none."], "caution": "The crystal's structure or ground state is in some doubt; see the notes after the results.", "structure": {"cell": {"a": 8.006, "c": 6.475}, "sites": [["Tl", "4c", 0, 0.5, 0], ["Mn", "2a", 0, 0, 0], ["Si", "2b", 0, 0, 0.5], ["Se", "8i", 0.1595, 0.1595, 0.281]], "relaxed_in": "r²SCAN+rVV10", "starting_structure": "a calculated one, made by putting other elements into a structure from the Materials Project or the Crystallography Open Database and relaxing it with the learned potential PET-OMat"}, "values": {"sites": {"Tl": {"Vzz_1e21_V_per_m2": -6.29, "asymmetry": 0.46}, "Mn": {"Vzz_1e21_V_per_m2": -3.3, "asymmetry": 0.0, "Vzz_axis": "along c", "isotope": "55Mn", "quadrupole_coupling_size_MHz": 26.4, "highest_NQR_line_MHz": 7.91}, "Si": {"Vzz_1e21_V_per_m2": -0.094, "asymmetry": 0.0}, "Se": {"Vzz_1e21_V_per_m2": 22.4, "asymmetry": 0.07}}}, "ground_state": {"method": "r²SCAN+rVV10", "program": "dft", "energy_above_hull_meV_per_atom": 0, "magnetic_order": "antiferromagnetic"}, "notes_on_the_results": {"notes": ["By Löwdin's projections, Mn's d orbitals hold 5.35 electrons, and dxy + dx²−y² − (dxz + dyz)/2 − dz² is −0.05, with z along the axis of Vzz. These counts move charge from anions to cations, so they compare only between sites with like neighbours, and to about 0.03 electron. A positive imbalance makes Vzz more positive, but uneven p orbitals, which aren't counted, often outweigh it.", "The remaining notes are on the crystal's structure and ground state.", "In its magnetic order, a distortion shifts atoms by up to 0.01 Å, which is averaged out in the structure that is given."]}, "run_times": {"this_property": ["r²SCAN+rVV10 single point with electric field gradients (16 atoms, 108 k-points, spin-polarised): 80 s on 16 vCPUs (Intel Xeon).", "r²SCAN+rVV10 single point (16 atoms, 108 k-points, spin-polarised): 77 s on 16 vCPUs (Intel Xeon).", "Together these used 42 vCPU-minutes."]}}